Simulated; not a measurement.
{"title": "C in place of As, by its depth in GaAs(001)-β2(2×4)", "sort": "surface segregation", "process": "epitaxy on GaAs from the vapour, or its doping, pretreatment or contamination", "equation": "C (deep) + As (shallow) → C (shallow) + As (deep)", "surface": "GaAs(001)-β2(2×4): two As dimers on top and one in a trench. It is clean.", "series": [{"series": "surface segregation, as the dopant changes (its sublattice: anion sites; crystal: GaAs; face: (001)-β2(2×4); cover: none)", "what_changes": "the dopant", "here": "C"}, {"series": "surface segregation, as the face changes (dopant: C; its sublattice: anion sites; crystal: GaAs; cover: none)", "what_changes": "the face", "here": "(001)-β2(2×4)"}, {"series": "surface segregation, as the crystal changes (dopant: C; its sublattice: anion sites; face: (001)-β2(2×4); cover: none)", "what_changes": "the crystal", "here": "GaAs"}], "method": {"slab": "The slab has 11 atomic layers, and was built at the bulk's r²SCAN+rVV10 lattice constants. Its lowest two layers are held, as is the underside's ending of H on three dangling bonds in four. The top's reconstruction and cover were chosen, and weren't tested against others. The dopant was relaxed from the lattice's sites. No other form, such as an interstitial, was searched for. For this record DFT relaxed all but the 56 held atoms of the slab's 188 (Ga₇₆As₈₇CH₂₄), in a periodic cell of 15.97 by 15.97 Å at 90° (2.55 nm²) that is 27.5 Å high.", "dft": "Plane-wave PAW DFT in our DFT code, with a cutoff of 510 eV (around which the plane waves fade out), the single k-point (0.25, 0.25), Gaussian smearing of 0.02 eV and a dipole correction. Structures were converged on r²SCAN+rVV10's own forces, to 0.03 eV/Å unless a doubt says otherwise, by our optimiser, in which a learned potential only chooses the next point. Each energy is then a single point with a search for lower electronic states, magnetic ones included. The values in HSE06-D3(BJ), rev-vdW-DF2 and RPBE are such single points on r²SCAN+rVV10's structures, and not those methods' own minima or saddles. RPBE has no dispersion term, so can put a state that dispersion binds, as it does a large adsorbed molecule, far too high.", "search": "Each slab was relaxed by DFT from the built lattice, with no search for rebuilt forms, so a lower form may exist.", "warnings": "The optimiser's points go through the program's interface for dynamics, which can warn of a trajectory's energy whenever the search jumps to an unrelated structure. A real change of electronic state at a given structure shows against its single point, and is then listed as a doubt."}, "known_errors": ["This sort of step missed our check against measurements. Against 6 measured segregation enthalpies on Si(001) and Ge(001), r²SCAN+rVV10 was off by 0.29 eV on average (53% of their mean size), and too low in 4. On the same structures the error was 0.30 eV (53%) in HSE06-D3(BJ), 0.26 eV (47%) in rev-vdW-DF2, 0.28 eV (51%) in RPBE. Of 9 differences over 0.3 eV between those cases, r²SCAN+rVV10 had the right sign in 8, and was off by 0.39 eV (72%) on average. The references are all one laboratory's, from growth that may not have reached equilibrium, and no compound was checked.", "On our structures, mostly of non-metals, VASP's single points repeated 133 of r²SCAN+rVV10's barriers to 0.008 eV on average (1% of their mean size), and 159 reaction energies to 0.012 eV (1%). A finer k-mesh moved such values by under 0.01 eV on average (under 1%), and by 0.17 eV at most.", "Segregation energies can depend more on the k-mesh than that average, where the dopant gives a carrier. A dopant can also give its carrier to the surface's own states, and its energy then needn't have levelled off by the deep reference's layer.", "Energies are electronic ones, extrapolated to no smearing, with no zero-point, thermal or entropy terms and no spin–orbit coupling. They hold for this slab and coverage, and the slab's size wasn't varied for this case."], "doubts": ["Some of these results are doubtful; see the notes after them."], "values": [{"quantity": "segregation energy to the top atomic layer", "definition": "The neutral slab's energy with the C atom there, less that with it in the seventh atomic layer, so it's negative where the shallower site is favoured. There is one C atom to 255 Å² of the face, so neither state is the dilute bulk's. Where a layer has several such sites, the lowest counts. A state whose carrier was spread out was also relaxed from the structure and moments of one in which it's trapped.", "eV": {"r²SCAN+rVV10": 0.32, "HSE06-D3(BJ)": 0.06, "rev-vdW-DF2": 0.6, "RPBE": 0.55}, "agreement": "The slab's 3 methods with dispersion agree on the sign, and span 0.54 eV, or 169% of r²SCAN+rVV10's value. RPBE, without dispersion, has the same sign as r²SCAN+rVV10."}, {"quantity": "segregation energy to the third atomic layer (a fourfold site)", "definition": "As for the value before, at this site.", "eV": {"r²SCAN+rVV10": -0.39, "HSE06-D3(BJ)": -0.61, "rev-vdW-DF2": -0.15, "RPBE": -0.26}, "agreement": "The slab's 3 methods with dispersion agree on the sign, and span 0.46 eV, or 118% of r²SCAN+rVV10's value. RPBE, without dispersion, has the same sign as r²SCAN+rVV10."}, {"quantity": "segregation energy to the third atomic layer (a threefold site next to one anion)", "definition": "As for the value before, at this site.", "eV": {"r²SCAN+rVV10": 0.34, "HSE06-D3(BJ)": 0.14, "rev-vdW-DF2": 0.59, "RPBE": 0.44}, "agreement": "The slab's 3 methods with dispersion agree on the sign, and span 0.45 eV, or 132% of r²SCAN+rVV10's value. RPBE, without dispersion, has the same sign as r²SCAN+rVV10."}, {"quantity": "segregation energy to the fifth atomic layer", "definition": "As for the value before, at this site.", "eV": {"r²SCAN+rVV10": -0.02, "HSE06-D3(BJ)": -0.15, "rev-vdW-DF2": 0.1, "RPBE": 0.05}, "agreement": "The slab's 3 methods with dispersion disagree on the sign, and span 0.25 eV."}], "notes": ["HSE06-D3(BJ)'s values are less sure, since the program warned of the state “C in the seventh atomic layer” (gap may close)."], "states": {"about": "All of these are r²SCAN+rVV10's, unless a key names another method. An atom's number is its place in the cell, and a bonded neighbour is any atom within about 1.3 times the sum of the covalent radii, which at a saddle can be a mere contact. Bader's charges are left out where their basins were doubtful, and on a slab with covalent bonds between like atoms, where their signs can mislead. Löwdin's are on another scale, and are too positive by the electrons that their orbitals miss, as their mean shows. Atoms' moments are Hirshfeld's. A slab's gap and edges are those of the whole thin slab at its k-points, surface states and underside included, so they aren't the material's own. Those points omit Γ, so they can overstate even the slab's gap, and serve only to compare states. The dipole is the whole cell's, and is positive where its positive end is on top.", "each": [{"state": "C in the top atomic layer", "formula": "Ga₇₆As₈₇CH₂₄", "forms_relaxed_by_dft": 2, "bonded_neighbours_Å": {"C6": "Ga17 1.93, Ga16 2.00, As4 1.94"}, "loewdin_charges_e": {"C6": -0.59, "mean of all atoms": 0.03}, "moments_muB": {"cell": 1.0, "C6": 0.55}, "gap_eV": {"r²SCAN+rVV10": 1.0, "HSE06-D3(BJ)": 1.42}, "band_edges_from_the_vacuum_eV": {"r²SCAN+rVV10": {"highest_filled": -5.31, "lowest_empty": -4.31}, "HSE06-D3(BJ)": {"highest_filled": -5.51, "lowest_empty": -4.09}}, "dipole_e_Å": -0.75, "positions_Å": "As4 7.96 7.22 21.06; C6 7.90 9.03 20.39; Ga16 6.13 9.71 19.76; Ga17 9.38 9.81 19.42"}, {"state": "C in the third atomic layer (a fourfold site)", "formula": "Ga₇₆As₈₇CH₂₄", "forms_relaxed_by_dft": 4, "bonded_neighbours_Å": {"C31": "Ga48 1.98, Ga17 1.98, Ga14 1.99, Ga47 2.06"}, "loewdin_charges_e": {"C31": -0.8, "mean of all atoms": 0.03}, "moments_muB": {"cell": 1.0, "As32": 0.54}, "gap_eV": {"r²SCAN+rVV10": 0.45, "HSE06-D3(BJ)": 0.84}, "band_edges_from_the_vacuum_eV": {"r²SCAN+rVV10": {"highest_filled": -5.43, "lowest_empty": -4.97}, "HSE06-D3(BJ)": {"highest_filled": -5.63, "lowest_empty": -4.78}}, "dipole_e_Å": -0.9, "positions_Å": "Ga14 9.56 6.43 19.12; Ga17 9.54 9.55 19.16; C31 9.98 8.01 17.99; Ga47 8.29 7.99 16.80; Ga48 11.66 8.07 16.95"}, {"state": "C in the third atomic layer (a threefold site next to one anion)", "formula": "Ga₇₆As₈₇CH₂₄", "forms_relaxed_by_dft": 2, "bonded_neighbours_Å": {"C32": "As36 1.94, Ga48 1.98, Ga45 1.98"}, "loewdin_charges_e": {"C32": -0.59, "mean of all atoms": 0.03}, "moments_muB": {"cell": 1.0, "C32": 0.57}, "gap_eV": {"r²SCAN+rVV10": 1.19, "HSE06-D3(BJ)": 1.61}, "band_edges_from_the_vacuum_eV": {"r²SCAN+rVV10": {"highest_filled": -5.21, "lowest_empty": -4.02}, "HSE06-D3(BJ)": {"highest_filled": -5.41, "lowest_empty": -3.8}}, "dipole_e_Å": -0.76, "positions_Å": "C32 14.06 8.88 17.59; As36 14.05 10.69 18.31; Ga45 15.73 8.15 16.81; Ga48 12.38 8.15 16.82"}, {"state": "C in the fifth atomic layer", "formula": "Ga₇₆As₈₇CH₂₄", "forms_relaxed_by_dft": 4, "bonded_neighbours_Å": {"C64": "Ga79 2.00, Ga48 2.01, Ga52 2.03, Ga80 2.04"}, "loewdin_charges_e": {"C64": -0.76, "mean of all atoms": 0.03}, "moments_muB": {"cell": 1.0, "As32": 0.33, "As36": 0.16}, "gap_eV": {"r²SCAN+rVV10": 0.1, "HSE06-D3(BJ)": 0.4}, "band_edges_from_the_vacuum_eV": {"HSE06-D3(BJ)": {"highest_filled": -5.47, "lowest_empty": -5.07}}, "dipole_e_Å": -0.76, "positions_Å": "Ga48 12.11 8.38 16.47; Ga52 12.12 11.58 16.59; C64 12.00 10.02 15.30; Ga79 10.35 10.01 14.17; Ga80 13.71 10.03 14.18"}, {"state": "C in the seventh atomic layer", "formula": "Ga₇₆As₈₇CH₂₄", "forms_relaxed_by_dft": 7, "bonded_neighbours_Å": {"C91": "Ga71 2.02, Ga108 2.03, Ga107 2.03, Ga75 2.04"}, "loewdin_charges_e": {"C91": -0.75, "mean of all atoms": 0.03}, "moments_muB": {"cell": 1.0, "As155": 0.13}, "gap_eV": {"r²SCAN+rVV10": 0.02, "HSE06-D3(BJ)": 0.08}, "dipole_e_Å": -1.1, "positions_Å": "Ga71 10.04 2.35 13.72; Ga75 10.09 5.63 13.81; C91 10.07 4.01 12.57; Ga107 8.40 4.01 11.41; Ga108 11.71 4.00 11.38"}]}, "notes_on_the_results": {"doubts": ["In the deep reference the dopant's carrier is spread out, while with the dopant in some shallower sites it's trapped on one other atom. Those values include that trapping, which a hybrid tends to favour.", "In at least one state a carrier lies partly on the slab's held underside, so the energies may differ from a thick crystal's."]}, "run_times": ["r²SCAN+rVV10 relaxation in our DFT code, with the learned potential PET-MAD choosing the steps, 19 runs (188 atoms): 1,290 to 6,584 s each on 32 vCPUs (AMD EPYC, Intel Xeon).", "r²SCAN+rVV10 single point in our DFT code, with a search for lower electronic states, 19 runs (188 atoms): 354 to 1,019 s each on 32 vCPUs (AMD EPYC, AMD EPYC 9755, Intel Xeon).", "rev-vdW-DF2 single point in our DFT code, with a search for lower electronic states, 5 runs (188 atoms): 344 to 991 s each on 32 vCPUs (AMD EPYC, Intel Xeon).", "RPBE single point in our DFT code, with a search for lower electronic states, 5 runs (188 atoms): 194 to 1,228 s each on 32 vCPUs (AMD EPYC, Intel Xeon).", "HSE06-D3(BJ) single point in our DFT code, with a search for lower electronic states, 5 runs (188 atoms): 63 to 81 s each on one H100."]}